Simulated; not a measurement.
{"formula": "C", "space_group": "Fd-3m", "property": "a dopant's or impurity's charge states, levels and formation energy", "of": {"defect": "interstitial F"}, "series": ["Guests between the atoms in C (Fd-3m)", "F between the atoms in different crystals"], "results": {"r²SCAN": {"method": {"name": "r²SCAN supercell at one k-point, searched from several starting structures in PBEsol, corrected for its size, and set against HSE06's band edges, with the energies of the states that are stable or nearly so from a larger supercell of 280 atoms", "program": "VASP 6.6.1 for the supercells and the alignment of the band edges, and our DFT code for the host's permittivities, gap in HSE06 and competing phases, with our own scripts for the search, the relaxations and the size correction", "known_error": "As it's run here, against 10 measured levels of interstitials (all in Si or Ge), this method was 0.08 eV off on average, or 7% of the gap (18% at worst), where guessing mid-gap is 27% off. Any that it didn't find in the gap (2) count as at its edge. That passed our mark. The tests of the method as it's run here weren't blind: the calculation, and our rules for which values count, were refined after results on those cases had been seen, though nothing was fitted to them. Formation energies were checked only for 8 interstitial 3d metals in Si, and were 0.43 eV (16%) from measured ones on average, and mostly too low.", "formation_energies": "They are VASP's, all lowered by 0.07 eV, which is our DFT code's difference from it on single points at a charge of +1, each with its own elements. That is because VASP's PAW files here are lighter."}, "values": {"host_band_gap_in_HSE06_eV": 5.3, "stable_charges": [1, 0, -1], "transition_levels": [{"charges": "+1/0", "above_valence_band_eV": 3.4, "below_conduction_band_eV": 1.9}, {"charges": "0/-1", "above_valence_band_eV": 5.04, "below_conduction_band_eV": 0.26}], "formation_energy_with_fermi_level_at_valence_band_top_eV": {"+1": 10.56, "0": 13.95, "-1": 18.99}, "formation_energy_with_fermi_level_in_mid_gap_eV": 13.21, "growth_for_these_energies": {"favours_the_defect": "most", "chemical_potentials_from_elements_at_0_K_eV": {"F": -2.54}, "in_equilibrium_with": ["solid CF₄ from the Materials Project"]}, "unpaired_electrons": {"+1": 0, "0": 1, "-1": 0}}, "bader_charges": {"method": "Bader's partition of r²SCAN's density in our DFT code, on VASP's structures and spins, in units of e. They are usually much smaller than formal charges.", "by_the_cell's_charge": {"+1": {"guest": -0.73, "nearest_neighbours": [{"element": "C", "count": 2, "mean_charge": 0.32, "in_the_perfect_crystal": 0.0}]}, "0": {"guest": -0.71, "nearest_neighbours": [{"element": "C", "count": 2, "mean_charge": 0.28, "in_the_perfect_crystal": 0.0}]}, "−1": {"guest": -0.72, "nearest_neighbours": [{"element": "C", "count": 1, "mean_charge": 0.47, "in_the_perfect_crystal": 0.0}]}}}, "second_code": {"method": "Our DFT code repeated the stable states in r²SCAN as single points on VASP's structures and spins, with its own PAW files and its own energies of the elements. It then searched each for a lower electronic state, with the spin free and the atoms held. The structures, the band edges, any change in a larger supercell and any hydrogen-like estimate are taken from the first calculation, so those aren't checked.", "levels_above_valence_band": {"(+1/0)": {"VASP_eV": 3.4, "dft_eV": 3.43, "difference_as_percent_of_the_gap": 0.6}, "(0/−1)": {"VASP_eV": 5.04, "dft_eV": 5.02, "difference_as_percent_of_the_gap": -0.3}}, "formation_energy_from_the_elements_in_mid_gap": {"VASP_eV": 10.74, "dft_eV": 10.67, "difference_as_percent": -0.7}, "search_by_charge": {"+1": "It found no state more than 0.05 eV lower.", "0": "It found no state more than 0.05 eV lower.", "−1": "It found no state more than 0.05 eV lower."}}, "g0w0": {"method": "Our DFT code ran G₀W₀ from r²SCAN, without spin–orbit coupling, on the host's own cell, with a k-mesh of 6×6×6, and on the defect's closed shells, with the supercell's 128 sites and one k-point. A closed shell's quasiparticle gives the level with the atoms held, and our own code corrects that for the cell's size, taking its charge as a point. VASP's energy of the relaxation that follows is added where an electron leaves, and subtracted where one arrives. A level that takes several electrons at once is the mean of its steps. These levels weren't converged in the cell's size or checked against measurements, and a d or f level can depend strongly on the functional from which G₀W₀ starts.", "host's_gap_eV": 5.78, "levels": {"(+1/0)": {"r²SCAN's_level_as_percent_of_HSE06's_gap": 64, "G₀W₀'s_level_above_its_valence_band_eV": 3.85, "as_percent_of_its_gap": 67, "steps": [{"from_charge": 1, "to_charge": 0, "G₀W₀'s_level_with_the_atoms_held_eV": 4.58, "r²SCAN's_relaxation_energy_in_the_first_supercell_eV": 0.51, "change_in_a_larger_supercell_eV": -0.23}]}, "(0/−1)": {"r²SCAN's_level_as_percent_of_HSE06's_gap": 95, "G₀W₀'s_level_above_its_valence_band_eV": 5.37, "as_percent_of_its_gap": 93, "steps": [{"from_charge": -1, "to_charge": 0, "G₀W₀'s_level_with_the_atoms_held_eV": 5.39, "r²SCAN's_relaxation_energy_in_the_first_supercell_eV": 0.2, "change_in_a_larger_supercell_eV": -0.22}]}}}}, "HSE06": {"method": {"name": "HSE06 supercell at one k-point, with the atoms relaxed from where r²SCAN left them after a search in PBEsol, and corrected for its size, with r²SCAN's changes of energy in a larger supercell of 280 atoms", "program": "Our DFT code, after the semilocal runs in VASP 6.6.1, with our own scripts for the search, the relaxations and the size correction", "known_error": "As it's run here, against 9 measured levels of interstitials (all in Si or Ge), this method was 0.13 eV off on average, or 12% of the gap (28% at worst), where guessing mid-gap is 26% off. Any that it didn't find in the gap (2) count as at its edge. That missed our pass mark, since it lacked over a fifth of the levels. It gave no value for 1 more. The tests of the method as it's run here weren't blind: the calculation, and our rules for which values count, were refined after results on those cases had been seen, though nothing was fitted to them."}, "values": {"host_band_gap_eV": 5.3, "stable_charges": [1, 0, -1], "transition_levels": [{"charges": "+1/0", "above_valence_band_eV": 3.46, "below_conduction_band_eV": 1.84}, {"charges": "0/-1", "above_valence_band_eV": 5.01, "below_conduction_band_eV": 0.29}], "capture_of_a_carrier": {"charge_before": -1, "captures": "hole", "zero_phonon_line_eV": 5.01, "relaxation_energy_eV": 0.27, "mean_phonon_energy_meV": 133, "huang_rhys_factor": 2.1, "classical_barrier_to_nonradiative_capture_eV": 20.46, "emission_peak_if_radiative_eV": 4.73, "emission_width_at_300_K_eV": 0.45}}}, "DD-RSH-CAM": {"method": {"name": "DD-RSH-CAM supercell at one k-point, with the atoms relaxed from where r²SCAN left them after a search in PBEsol, and corrected for its size, with r²SCAN's changes of energy in a larger supercell of 280 atoms", "program": "Our DFT code, after the semilocal runs in VASP 6.6.1, with our own scripts for the search, the relaxations and the size correction", "known_error": "As it's run here, against 9 measured levels of interstitials (all in Si or Ge), this method was 0.23 eV off on average, or 20% of the gap (54% at worst), and mostly too high, where guessing mid-gap is 26% off. Any that it didn't find in the gap (2) count as at its edge. That missed our pass mark, since it lacked over a fifth of the levels. It gave no value for 1 more. The tests of the method as it's run here weren't blind: the calculation, and our rules for which values count, were refined after results on those cases had been seen, though nothing was fitted to them."}, "values": {"host_band_gap_eV": 5.56, "stable_charges": [1, 0, -1], "transition_levels": [{"charges": "+1/0", "above_valence_band_eV": 3.65, "below_conduction_band_eV": 1.91}, {"charges": "0/-1", "above_valence_band_eV": 5.17, "below_conduction_band_eV": 0.39}], "capture_of_a_carrier": {"charge_before": -1, "captures": "hole", "zero_phonon_line_eV": 5.17, "relaxation_energy_eV": 0.26, "mean_phonon_energy_meV": 135, "huang_rhys_factor": 1.9, "classical_barrier_to_nonradiative_capture_eV": 22.85, "emission_peak_if_radiative_eV": 4.91, "emission_width_at_300_K_eV": 0.45}}}}, "formation_energy_from_the_elements_in_mid_gap": {"about": "The guest comes from its element at 0 K, and any atom that it replaces returns to its own, so no compound limits their chemical potentials. The Fermi level is in the middle of HSE06's gap, and each method has its own lowest charge there. The elements have r²SCAN's structures and magnetic orders in each method, but for weak moments and moves worth under 0.05 eV, and any change that r²SCAN found in a larger supercell is added in each. Unless it's noted otherwise, the r²SCAN and rev-vdW-DF2 values are VASP's, shifted by our DFT code's difference from it on single points in r²SCAN. The HSE06 value comes from the same code and supercells as its levels, with no dispersion forces. The rev-vdW-DF2 value comes from single points in VASP on r²SCAN's structures and spins, at each charge within 0.5 eV of the lowest in r²SCAN. HSE06's and rev-vdW-DF2's formation energies haven't been checked against measurements.", "r²SCAN": {"program": "VASP, shifted towards our DFT code", "charge": 1, "energy_eV": 10.67}, "HSE06": {"program": "our DFT code", "charge": 1, "energy_eV": 10.64, "by_charge_with_fermi_level_at_valence_band_top_eV": {"+1": 7.99, "0": 11.45, "−1": 16.46}}, "rev-vdW-DF2": {"program": "VASP, shifted towards our DFT code", "charge": 1, "energy_eV": 10.65}, "agreement": {"on_the_sign": "they agree", "spread_eV": 0.03, "spread_as_percent_of_the_mean_size": 0}}, "explaining_quantities": {"about": "These are for the first supercell, and the charges that came out stable, except those whose energy is only an estimate. Each functional relaxes from the last one's structure, and stops once it's predicted to gain under 8 meV more (16 in r²SCAN, after its first step), so distances may be a few hundredths of an Å off its own minimum, or still the last one's. One k-point can split bonds that should be equal, by as much as 6% for a soft centre in a narrow gap, and so a splitting of that size doesn't show a real distortion. A guest's move off its site may be false too. Orbitals are Kohn–Sham ones at the supercell's one k-point, which misses the band edges, and count from that functional's own valence-band top with no correction for the cell's charge, so they aren't transition levels. The nearest atoms needn't all be bonded.", "host_band_edges_on_r²SCAN's_structure_with_the_mean_potentials_aligned": {"r²SCAN": {"valence_band_top_eV": 0.0, "conduction_band_bottom_eV": 4.33}, "HSE06": {"valence_band_top_eV": -0.6, "conduction_band_bottom_eV": 4.7}}, "host_static_permittivity_in_r²SCAN_principal_values": [5.8, 5.8, 5.8], "r²SCAN": {"moments_and_shares": "within VASP's atomic spheres", "by_charge": {"+1": {"no_atom_moved_in_this_functional": true, "nearest_atoms_Å": {"C": [1.33, 1.34, 1.86, 1.98]}, "largest_move_of_a_host_atom_Å": 0.49, "the_cell's_moment_μB": 0, "highest_filled_orbital": {"eV": -0.41, "percent_on_the_guest": 0}, "lowest_empty_orbital": {"eV": 3.76, "percent_on_the_guest": 10}}, "0": {"nearest_atoms_Å": {"C": [1.3, 1.55, 1.88, 1.95]}, "largest_move_of_a_host_atom_Å": 0.7, "the_cell's_moment_μB": 1, "moment_on_the_guest_μB": 0.04, "highest_filled_orbital": {"eV": 2.74, "percent_on_the_guest": 11}, "lowest_empty_orbital": {"eV": 4.64, "percent_on_the_guest": 5}}, "-1": {"nearest_atoms_Å": {"C": [1.29, 1.64, 1.92, 1.98]}, "largest_move_of_a_host_atom_Å": 0.81, "the_cell's_moment_μB": 0, "highest_filled_orbital": {"eV": 3.98, "percent_on_the_guest": 5}, "lowest_empty_orbital": {"eV": 4.92, "percent_on_the_guest": 1}}}}, "HSE06": {"moments_and_shares": "Hirshfeld's and Voronoi's, in our DFT code", "by_charge": {"+1": {"nearest_atoms_Å": {"C": [1.32, 1.33, 1.86, 1.97]}, "largest_move_of_a_host_atom_Å": 0.49, "the_cell's_moment_μB": 0, "highest_filled_orbital": {"eV": -0.45, "percent_on_the_guest": 0}, "lowest_empty_orbital": {"eV": 4.82, "percent_on_the_guest": 7}}, "0": {"nearest_atoms_Å": {"C": [1.26, 1.58, 1.89, 1.96]}, "largest_move_of_a_host_atom_Å": 0.73, "the_cell's_moment_μB": 1, "moment_on_the_guest_μB": 0.07, "highest_filled_orbital": {"eV": 2.67, "percent_on_the_guest": 8}, "lowest_empty_orbital": {"eV": 5.5, "percent_on_the_guest": 4}}, "-1": {"nearest_atoms_Å": {"C": [1.25, 1.67, 1.93, 1.98]}, "largest_move_of_a_host_atom_Å": 0.84, "the_cell's_moment_μB": 0, "highest_filled_orbital": {"eV": 4.25, "percent_on_the_guest": 4}, "lowest_empty_orbital": {"eV": 5.92, "percent_on_the_guest": 1}}}}, "DD-RSH-CAM": {"moments_and_shares": "Hirshfeld's and Voronoi's, in our DFT code", "by_charge": {"+1": {"nearest_atoms_Å": {"C": [1.31, 1.32, 1.87, 1.98]}, "largest_move_of_a_host_atom_Å": 0.48, "the_cell's_moment_μB": 0, "highest_filled_orbital": {"eV": -0.47, "percent_on_the_guest": 0}, "lowest_empty_orbital": {"eV": 5.25, "percent_on_the_guest": 6}}, "0": {"nearest_atoms_Å": {"C": [1.25, 1.58, 1.89, 1.96]}, "largest_move_of_a_host_atom_Å": 0.73, "the_cell's_moment_μB": 1, "moment_on_the_guest_μB": 0.07, "highest_filled_orbital": {"eV": 2.57, "percent_on_the_guest": 7}, "lowest_empty_orbital": {"eV": 5.83, "percent_on_the_guest": 3}}, "-1": {"nearest_atoms_Å": {"C": [1.24, 1.67, 1.93, 1.98]}, "largest_move_of_a_host_atom_Å": 0.84, "the_cell's_moment_μB": 0, "highest_filled_orbital": {"eV": 4.18, "percent_on_the_guest": 4}, "lowest_empty_orbital": {"eV": 6.21, "percent_on_the_guest": 1}}}}}, "structure": {"host": {"relaxed_in": "r²SCAN", "relaxed_by": "our DFT code", "origin_choice": 2, "cell": {"a": 3.56}, "sites": [["C", "8a", 0.125, 0.125, 0.125]], "starting_structure": "a measured one from the Crystallography Open Database"}, "defect_in_r²SCAN": {"supercell_vectors_Å": [[7.119, -7.119, 0.0], [7.119, 0.0, 7.119], [0.0, -7.119, 7.119]], "the_16_nearest_atoms_from_the_guest_by_charge_Å": {"+1": [["C", 1.09, 0.56, 0.53], ["C", -0.36, -0.9, -0.93], ["C", -0.02, 1.33, 1.3], ["C", -1.1, -1.63, 0.19], ["C", -1.09, 0.21, -1.65], ["C", 1.76, -0.57, 1.21], ["C", 1.76, 1.23, -0.6], ["C", -1.88, -0.62, 1.12], ["C", -0.96, 0.3, 2.05], ["C", -1.87, 1.14, -0.64], ["C", -0.96, 2.07, 0.28], ["C", 0.78, -1.55, -1.57], ["C", 0.78, -1.47, 2.03], ["C", -0.11, -2.39, 1.12], ["C", 0.78, 2.05, -1.5], ["C", -0.11, 1.14, -2.42]], "0": [["C", 1.0, 0.5, 0.65], ["C", -0.56, -1.1, -0.94], ["C", -0.09, 1.24, 1.41], ["C", -1.18, 0.14, -1.54], ["C", -1.16, -1.68, 0.3], ["C", 1.69, 1.18, -0.47], ["C", 1.67, -0.64, 1.32], ["C", -1.04, 2.0, 0.38], ["C", -1.95, 1.07, -0.54], ["C", 0.68, -1.64, -1.48], ["C", -1.94, -0.68, 1.22], ["C", -1.03, 0.23, 2.15], ["C", 0.71, 1.98, -1.39], ["C", -0.19, 1.06, -2.3], ["C", 0.71, -1.55, 2.13], ["C", -0.19, -2.46, 1.22]], "-1": [["C", 0.94, 0.57, 0.68], ["C", -0.71, -1.1, -0.98], ["C", -0.17, 1.29, 1.41], ["C", -1.26, 0.19, -1.51], ["C", -1.24, -1.61, 0.31], ["C", 1.63, 1.24, -0.45], ["C", 1.61, -0.58, 1.34], ["C", 0.59, -1.59, -1.47], ["C", -1.12, 2.05, 0.4], ["C", -2.02, 1.13, -0.52], ["C", -1.11, 0.28, 2.16], ["C", -2.02, -0.63, 1.24], ["C", 0.63, 2.03, -1.37], ["C", -0.27, 1.12, -2.28], ["C", 0.63, -1.49, 2.14], ["C", -0.27, -2.39, 1.23]]}}}, "notes": {"on all the methods": ["Charges from +1 to −1 were calculated, in a supercell of 128 atoms whose images lie 10.1 Å apart. There, at one mean-value k-point, away from Γ, VASP relaxed 72 defect structures with PBEsol, and then, with r²SCAN, the best at each charge that the defect held. A relaxation stops, often at its first step in the second functional, once it is predicted to gain under 4 meV more in the first or 8 meV in the second (16 after its first step), and that gain is counted. One that runs out of steps may have up to 50 meV left. The size correction (after Kumagai and Oba) uses a static permittivity of 5.8. Of the structures in PBEsol, 60 began from random places, at charges of +1, 0 and −1. An earlier best structure at each such charge was also relaxed further in PBEsol, towards a tolerance of 0.2 meV. Where PBEsol left other forms near the best there, the lowest few were relaxed in r²SCAN too. That stage, with its finds carried to nearby charges, lowered the first supercell's own state by 0.20 eV at 0 and 1.72 eV at −1.", "Only its likeliest places and some random ones were calculated, so a lower one may have been missed.", "A guest that takes a host atom's site, and leaves that atom between the others, can count as this defect too, but the search often misses such forms. The values aren't compared with those of the two as separate defects, which may cost less.", "At a charge of −1 the larger supercell changed the energy by far more than is usual, so the two cells may have relaxed to different structures, and the energies and levels there are less sure.", "Only the nearest neighbours are listed, so longer bonds may be left out.", "Every value leaves out spin–orbit coupling, which in r²SCAN hardly changes the host's gap.", "The host was relaxed with its symmetry kept. On a coarser k-mesh that both codes took, VASP's gap with the supercell's PAW files differs from our DFT code's in HSE06 by −0.018 eV (−0.3%), and in DD-RSH-CAM by −0.009 eV (−0.2%).", "DD-RSH-CAM's share of exact exchange comes from the electronic permittivity in r²SCAN, and wasn't made self-consistent. Fitted to the screening in the random-phase approximation on r²SCAN's bands, its inverse range is 1.68 Å⁻¹.", "The search can still miss a lower structure. In 91 settled defects of a random sample, twelve further random starting structures at each charge that they held lowered the least energy at some Fermi level by over 0.1 eV in 11, in r²SCAN's first supercell. The median of those falls was 0.4 eV (17% of the gap), and the largest 1.9 eV. Counting unstable charges too, 27 of 424 states fell by over 0.1 eV. This record's search had one more round than was tested there, and how often that still misses a structure wasn't measured.", "At a charge of 0, the search's last stage replaced its earlier state, for a gain of under 0.5 eV. That earlier state could still be the lower in a larger supercell or a hybrid.", "To scale any error here, 0.1 eV is 1.9% of this crystal's gap in HSE06. The tests and other runs of ours that the methods' notes cite mostly used earlier builds of the programs."], "on r²SCAN": ["Aligned by the mean electrostatic potential, HSE06's valence-band top lies 0.60 eV below r²SCAN's, and its conduction-band bottom 0.38 eV above r²SCAN's, whose gap is 4.33 eV with the supercell's settings. Unless it is said below, a deep level stays put while those edges move, so its depth changes by that edge's shift.", "With r²SCAN, VASP also relaxed the states that are stable or nearly so in a larger supercell, of 280 atoms whose images lie 12.8 Å apart, and corrected them likewise. That changed their energies by −0.10 eV at +1, −0.32 eV at 0 and −0.54 eV at −1. The results include those changes, while the structures are the first cell's. Any other charge takes the change of the nearest one that was repeated. Counting from the valence-band top, the first cell alone gave (+1/0) at 3.62 eV; (0/−1) at 5.26 eV. A still larger cell might move (+1/0) and (0/−1) by up to as much again, either way.", "At a charge of −1, it has 1 C at 1.29 Å, and one C atom has moved 0.8 Å away from it. At a charge of 0, with one unpaired electron and 60% of the atoms' spin on one C, it has 2 C at 1.30 to 1.55 Å, and one C atom has moved 0.7 Å away from it. At a charge of +1, it has 2 C at 1.34 Å.", "From its element at 0 K, whatever else that would form, it costs 2.54 eV less.", "That relaxation includes its change of −0.03 eV from the first supercell to the larger one in r²SCAN, since that cell changed the two charges' energies unequally. That makes the band 0.36 eV wide at half its height in the cold, and 0.36 eV at 300 K. The two states' parabolas cross 33.9 eV up, which is the classical barrier to capture without light. Any error in HSE06's gap passes into these energies. Stiff modes rule the phonons' mean energy, so the Huang–Rhys factor is a lower bound. In our tests of an earlier version of this method in GaN, emission peaks were 0.15 to 0.9 eV too low, or 4 to 26% of its gap.", "F₂ is taken as no richer than at 1000 K and 1 bar, and all else is at 0 K.", "The level (0/−1) lies inside r²SCAN's own conduction band, and would leave the gap if it moved with that edge to HSE06's. HSE06 often makes so wide a gap too narrow, by a few tenths of an eV or, in the widest, by over 2 eV, so levels may lie further from one edge or both than is given, and one just inside the true gap may be missed. The edges' error also passes into the formation energies of charged states, and of those with a shallow or localised carrier.", "The chemical potentials rest on energies at 0 K in r²SCAN, by our DFT code, of the elements, the host and any competing phases, each relaxed within its symmetry and searched for lower magnetic states in small cells. Those phases were picked from lists of known and predicted crystals by earlier calculations and learned potentials' estimates, so one may have been missed. Unmeasured cells that seem to be only the host with a little of the guest weren't counted.", "The potentials depend on a compound that is made of molecules, and is counted as a solid at 0 K. If it's a gas in a real growth, the defect's cost could differ by an eV or more."], "on HSE06": ["Our DFT code then relaxed the perfect cell and three of the defect's structures in HSE06, on the same lattice. The perfect cell's atoms hardly moved. The valence-band top is the perfect cell's highest level, moved by HSE06's step from its k-point to the true top, and the gap of 5.3 eV is HSE06's by our DFT code.", "At each structure's end our DFT code searched for a lower electronic state, with the net spin free. The atoms were held in that search, so it can miss a state that is lower only once they have moved. For the states that count it found none more than 0.03 eV lower.", "With r²SCAN, VASP also relaxed the states that are stable or nearly so in a larger supercell, of 280 atoms whose images lie 12.8 Å apart, and corrected them likewise. That changed their energies by −0.10 eV at +1, −0.32 eV at 0 and −0.54 eV at −1. HSE06 wasn't run in that cell, and its energies at those charges are given the same changes. A still larger cell might move a level by up to as much again, either way. Any other charge takes the change of the nearest one that was repeated.", "As the Fermi level rises through the gap, the defect's charge goes from +1 to 0, then −1. (+1/0) lies 3.46 eV above the valence-band top and 1.84 eV below the conduction-band bottom. (0/−1) lies 5.01 eV above the valence-band top and 0.29 eV below the conduction-band bottom.", "At a charge of −1, it has 1 C at 1.25 Å, and one C atom has moved 0.8 Å away from it. At a charge of 0, with one unpaired electron and 45% of the atoms' spin on one C, it has 1 C at 1.26 Å, and one C atom has moved 0.7 Å away from it. At a charge of +1, it has 2 C at 1.33 Å.", "The defect's own relaxation in HSE06 gained 0.02 eV at +1, 0.04 eV at 0 and 0.06 eV at −1.", "At a charge of −1 the defect can capture a hole from the valence-band top, which frees 5.01 eV. The atoms then move, by 0.6 amu^½ Å in mass-weighted distance, and give 0.27 eV to phonons, so the emission peaks at 4.73 eV. By the forces that set off that motion, the phonons' mean energy is 133 meV, and so the Huang–Rhys factor is 2.1. That makes the band 0.45 eV wide at half its height in the cold, and 0.45 eV at 300 K. The two states' parabolas cross 20.5 eV up, which is the classical barrier to capture without light. Any error in HSE06's gap passes into these energies. Stiff modes rule the phonons' mean energy, so the Huang–Rhys factor is a lower bound. This hybrid's light, as it's calculated here, wasn't checked against measurement.", "HSE06 often makes so wide a gap too narrow, by a few tenths of an eV or, in the widest, by over 2 eV, so levels may lie further from one edge or both than is given, and one just inside the true gap may be missed."], "on DD-RSH-CAM": ["Our DFT code then relaxed the perfect cell and three of the defect's structures in DD-RSH-CAM, on the same lattice. The perfect cell's atoms hardly moved. The valence-band top is the perfect cell's highest level, moved by DD-RSH-CAM's step from its k-point to the true top, and the gap of 5.6 eV is DD-RSH-CAM's by our DFT code. DD-RSH-CAM's share of exact exchange falls from 100% at short range to 17% at long range, which is the inverse of the crystal's electronic permittivity, and is half way between at 0.3 Å.", "At each structure's end our DFT code searched for a lower electronic state, with the net spin free. The atoms were held in that search, so it can miss a state that is lower only once they have moved. For the states that count it found none more than 0.03 eV lower.", "With r²SCAN, VASP also relaxed the states that are stable or nearly so in a larger supercell, of 280 atoms whose images lie 12.8 Å apart, and corrected them likewise. That changed their energies by −0.10 eV at +1, −0.32 eV at 0 and −0.54 eV at −1. DD-RSH-CAM wasn't run in that cell, and its energies at those charges are given the same changes. A still larger cell might move a level by up to as much again, either way. Any other charge takes the change of the nearest one that was repeated.", "As the Fermi level rises through the gap, the defect's charge goes from +1 to 0, then −1. (+1/0) lies 3.65 eV above the valence-band top and 1.91 eV below the conduction-band bottom. (0/−1) lies 5.17 eV above the valence-band top and 0.39 eV below the conduction-band bottom.", "That puts (+1/0) 1.90 eV and (0/−1) 0.26 eV below HSE06's conduction-band bottom.", "At a charge of −1, it has 1 C at 1.24 Å, and one C atom has moved 0.8 Å away from it. At a charge of 0, with one unpaired electron and 45% of the atoms' spin on one C, it has 1 C at 1.25 Å, and one C atom has moved 0.7 Å away from it. At a charge of +1, it has 2 C at 1.31 Å.", "The defect's own relaxation in DD-RSH-CAM gained 0.04 eV at +1, 0.06 eV at 0 and 0.08 eV at −1.", "At a charge of −1 the defect can capture a hole from the valence-band top, which frees 5.17 eV. The atoms then move, by 0.6 amu^½ Å in mass-weighted distance, and give 0.26 eV to phonons, so the emission peaks at 4.91 eV. By the forces that set off that motion, the phonons' mean energy is 135 meV, and so the Huang–Rhys factor is 1.9. That makes the band 0.44 eV wide at half its height in the cold, and 0.45 eV at 300 K. The two states' parabolas cross 22.8 eV up, which is the classical barrier to capture without light. Any error in DD-RSH-CAM's gap passes into these energies. Stiff modes rule the phonons' mean energy, so the Huang–Rhys factor is a lower bound. This hybrid's light, as it's calculated here, wasn't checked against measurement."]}, "run_times": ["HSE06 single point, with a search for lower states, in our DFT code (128 atoms): 220 s on 8 vCPUs (AMD EPYC).", "HSE06 relaxation, with a search for lower states, in our DFT code (128 atoms): 91 s on 8 vCPUs (AMD EPYC).", "HSE06 band edges of the host in our DFT code (2 atoms): 6 s on 16 vCPUs (AMD EPYC).", "HSE06 relaxation, with a search for lower states, in our DFT code, 3 runs (129 atoms): 11 to 15 s each on one H200.", "DD-RSH-CAM single point, with a search for lower states, in our DFT code (128 atoms): 334 s on 8 vCPUs (AMD EPYC).", "DD-RSH-CAM relaxation, with a search for lower states, in our DFT code (128 atoms): 137 s on 8 vCPUs (AMD EPYC).", "DD-RSH-CAM band edges of the host in our DFT code (2 atoms): 8 s on 16 vCPUs (AMD EPYC).", "DD-RSH-CAM relaxation, with a search for lower states, in our DFT code, 3 runs (129 atoms): 20 to 24 s each on one H200.", "HSE06 single point, with a search for lower states, in our DFT code (129 atoms): 16 s on one H200.", "DD-RSH-CAM single point, with a search for lower states, in our DFT code (129 atoms): 15 s on one H200.", "HSE06 single point of a reference in our DFT code (2 atoms): 5 s on 8 vCPUs (AMD EPYC).", "r²SCAN single point, with a search for lower states, in our DFT code, 4 runs (128 to 129 atoms): 47 to 102 s each on 8 vCPUs (AMD EPYC, Intel Xeon).", "r²SCAN single point of a reference in our DFT code (2 atoms): 5 s on 8 vCPUs (AMD EPYC).", "G₀W₀ of the host in our DFT code (2 atoms): 13 s on 16 vCPUs (Intel Xeon).", "G₀W₀ of a doped supercell in our DFT code, 2 runs (129 atoms): 48 to 131 s each on 16 vCPUs (AMD EPYC, Intel Xeon)."]}